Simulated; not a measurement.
{"formula": "LaAuIn", "space_group": "Pnma", "property": "plasma frequency and Fermi velocity", "method": {"name": "r²SCAN", "program": "The DFT code and BoltzTraP2 26.3.1", "known_error": "In our tests on 28 metals, its plasma frequencies missed the measured ones by 13% in the median and were mostly too high, most of all in the magnets Fe and FeSn, at 1.7 and 2.6 times the measured."}, "notes": ["BoltzTraP2 interpolated the bands from 780 irreducible k-points. The sums over the Fermi surface are at 300 K, without spin–orbit coupling. The plasma frequency is Drude's, unscreened. All electrons are taken to have one mean free path λ, which isn't calculated. Correlations that make electrons heavier are left out."], "structure": {"cell": {"a": 7.705, "b": 4.815, "c": 8.293}, "sites": [["La", "4c", 0.0116, 0.25, 0.2075], ["Au", "4c", 0.2873, 0.25, 0.9114], ["In", "4c", 0.1842, 0.25, 0.5826]], "relaxed_in": "r²SCAN", "starting_structure": "a calculated one from the Alexandria database"}, "values": {"plasma_frequency_eV": 2.86, "rms_fermi_velocity_1e5_m_per_s": 3.22, "resistivity_times_mean_free_path_1e-16_ohm_m2": 21.6, "lowest_plasma_frequency_eV": 2.73, "highest_plasma_frequency_eV": 3.06, "resistivity_times_mean_free_path_along_best_axis_1e-16_ohm_m2": 19.0, "resistivity_times_mean_free_path_along_worst_axis_1e-16_ohm_m2": 25.8}, "ground_state": {"method": "r²SCAN", "program": "dft", "energy_above_hull_meV_per_atom": 33, "magnetic_order": "none"}, "notes_on_the_results": {"notes": ["The plasma frequency is 3.06 eV along b, 2.77 along c and 2.73 along a, with a root mean square of 2.86. On their own k-mesh, these sums have 0.77 states per eV and atom at the Fermi level.", "The resistivity times λ is 19.0 × 10⁻¹⁶ Ω m² along b, 21.1 along a and 25.8 along c, with a harmonic mean of 21.6.", "The remaining notes are on the crystal's structure and ground state.", "The crystal lies 33 meV per atom above another structure of this formula, a measured one (COD 1510189) in space group P-62m."]}, "run_times": {"this_property": ["r²SCAN single point with band energies, 7 runs (12 atoms, 144 k-points): from 13 s (bands at 140 k-points) to 54 s (bands at 780 k-points) on 16 vCPUs, summing to 4.0 min.", "BoltzTraP2, band interpolation and Boltzmann transport, 4 runs (12 atoms, 6 bands): from 3 s (52 irreducible k-points) to 7 s (780 irreducible k-points) on 4 vCPUs (Intel Xeon), summing to 16 s.", "Together these used 64 vCPU-minutes."]}}